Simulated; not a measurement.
{"material": "Mo₃Si on c-BN(110)", "family": "contacts to nitride semiconductors", "design": {"semiconductor": "c-BN", "face": "(110)", "contact": "Mo3Si"}, "name": "Mo₃Si on c-BN(110)", "semiconductor": "c-BN", "semiconductor_face": "(110)", "contact": "Mo3Si", "contact_structure": "A15", "contact_space_group": "Pm-3n", "spin": "none, so any magnetic order is left out", "terminating_element": null, "segregated_element": null, "method": "Periodic cells of alternating semiconductor and contact, each with two interfaces and its own orientation of the contact, which takes the strain. The learned potential PET-MAD chose each cell's endings and arrangement. Our DFT code then relaxed all but the semiconductor's middle in r²SCAN (PAW, 480 eV). A barrier joins r²SCAN's Fermi level to the bulk's HSE06 band edges through the electrostatic potential in that middle, with spin–orbit coupling in the valence edge. It and the interface energy are means of the cell's two interfaces. The interface energy is against the bulk semiconductor and the strained contact, whose strain energy is the learned potential's, at the chemical potentials given, which are in the middle of any range that is left free, and against the pure element for any added atoms. That with no reservoir has each cell at the potentials that favour it least, of those that the two crystals allow. A relaxation has settled once its forces are under 0.12 eV/Å and the next step promises under 0.03 eV, or once they are under 0.35 eV/Å and two steps have gained under 0.03 eV.", "check_against_measurements": {"summary": "This method failed its comparison with measurements on such contacts. Against published electron barriers of 13 contacts on GaN and AlN, it was 1.16 eV off (root mean square), though studies of n-type and p-type layers differ by more than that among themselves. Within one study, the difference between two contacts was 1.00 eV off, which is worse than the 0.42 eV of predicting none. AlGaN₂, BN, most compounds and interface energies are unchecked. That comparison came before the search was made to favour stoichiometric faces, and a rerun of most of its cases was still worse than predicting none. The calculated gaps of GaN and AlN are 3.15 and 5.61 eV, against a measured 3.43 (Liu et al., MRS Proceedings) and 6.02 (Physical Review B 82, 075208, 2010). So these values are this method's, and aren't known to be a real contact's.", "properties": {}}, "notes": ["with one cell, the barrier is that of the arrangement found, and another search could give a different one", "every interface is clean and at 0 K; the search lets the outer 3 to 4 Å of each crystal mix, which for a reactive metal can take up most or all of the contact, as that may be only 11 Å thick", "the search is short and can miss the lowest arrangement, and the barriers have no image lowering or band bending", "the k-mesh is shifted to leave out the zone's centre, so states at a band's very edge aren't sampled; a negative barrier means that the Fermi level lies in the band, and its size is rough", "VASP supplied the band edges' small steps from the k-mesh to the true extrema, and the spin–orbit shift", "in choosing the cells, any more or less N than a stoichiometric face has was priced at whichever end of the semiconductor's range of chemical potentials favours it least"], "electron_barrier_eV": 2.64, "hole_barrier_eV": 3.14, "hse06_band_gap_eV": 5.78, "interface_energy_J_per_m2": 3.8, "interface_energy_with_no_reservoir_J_per_m2": 4.09, "values_are": "means over the cells", "cells_without_a_result": 0, "barrier_standard_error_eV": 0.27, "barrier_standard_error_is": "from the 0.27 eV by which such a contact's cells usually scatter", "chemical_potentials_against_the_elements_eV": {"B": -1.32, "N": -1.32, "Mo": -0.22, "Si": -0.66}, "cells": [{"contact_face": "(110)", "contact_strains_percent": [4.6, 4.6], "area_angstrom2": 36.9, "formula": "B64Mo24N64Si10", "electron_barrier_eV": 2.64, "hole_barrier_eV": 3.14, "interface_energy_J_per_m2": 3.8, "k_mesh": [6, 4, 1], "largest_force_eV_per_angstrom": 0.172, "relaxation_settled": true, "thickest_mixed_layer_angstrom": 0.0, "contact_atoms": 34, "contact_atoms_over_3.6_angstrom_from_the_semiconductors": 22, "structure_from_the_learned_potential": {"lattice_angstrom": [[5.11, 0.0, 0.0], [0.0, 7.227, 0.0], [1.27, -1.792, 35.285]], "species": ["Mo", "Mo", "Mo", "Mo", "Mo", "Mo", "Si", "Si", "N", "N", "B", "B", "N", "N", "B", "B", "B", "N", "N", "N", "N", "B", "B", "B", "N", "N", "N", "B", "B", "N", "B", "B", "B", "N", "N", "N", "N", "B", "B", "B", "N", "B", "B", "N", "B", "B", "N", "N", "N", "N", "N", "N", "B", "B", "B", "B", "N", "N", "N", "N", "B", "B", "B", "B", "N", "N", "N", "N", "B", "B", "B", "B", "N", "N", "N", "N", "B", "B", "B", "B", "N", "N", "N", "N", "B", "B", "B", "B", "N", "N", "N", "N", "B", "B", "B", "B", "N", "B", "B", "N", "N", "N", "B", "B", "B", "B", "N", "N", "B", "B", "N", "N", "B", "B", "B", "N", "B", "N", "N", "N", "B", "B", "B", "N", "N", "B", "N", "N", "B", "B", "N", "N", "N", "B", "B", "N", "Si", "Si", "Mo", "Mo", "Mo", "Mo", "Mo", "Mo", "Si", "Si", "Mo", "Mo", "Mo", "Mo", "Mo", "Mo", "Si", "Si", "Mo", "Mo", "Mo", "Mo", "Mo", "Mo", "Si", "Si"], "cartesian_positions_angstrom": [[2.56, 0.517, -13.539], [5.113, 2.078, -13.414], [3.818, 4.936, -12.651], [1.302, 4.932, -12.647], [2.559, 2.309, -11.665], [-0.0, 0.133, -11.67], [2.553, 6.848, -11.249], [5.108, 3.241, -11.244], [5.106, 6.278, -9.575], [2.554, 6.233, -9.526], [1.307, 1.835, -9.514], [3.818, 1.838, -9.521], [5.117, 2.671, -9.52], [2.563, 2.638, -9.516], [1.246, 5.509, -9.394], [3.86, 5.509, -9.392], [2.555, 3.601, -8.325], [1.267, 4.477, -8.319], [3.84, 4.481, -8.317], [1.281, 0.85, -8.31], [3.837, 0.857, -8.321], [5.112, -0.008, -8.289], [5.109, 3.597, -8.28], [2.562, -0.005, -8.258], [2.555, 2.698, -7.032], [-0.004, 2.69, -7.023], [5.11, 6.303, -7.021], [1.276, 1.793, -7.009], [3.831, 1.791, -7.015], [2.552, 6.304, -7.008], [1.278, 5.41, -6.991], [3.831, 5.413, -6.987], [2.551, 3.603, -5.737], [3.83, 4.504, -5.751], [1.271, 0.897, -5.749], [3.828, 0.894, -5.754], [1.275, 4.51, -5.75], [-0.002, -0.007, -5.731], [5.111, 3.604, -5.736], [2.548, -0.001, -5.727], [2.547, 2.713, -4.468], [1.274, 1.808, -4.462], [3.834, 5.422, -4.46], [0.004, 6.324, -4.467], [3.829, 1.811, -4.465], [1.278, 5.417, -4.456], [2.552, 6.324, -4.469], [-0.001, 2.715, -4.47], [3.832, 4.517, -3.194], [3.832, 0.903, -3.194], [1.278, 4.517, -3.194], [1.278, 0.903, -3.194], [0.0, 0.0, -3.194], [0.0, 3.613, -3.194], [2.555, 0.0, -3.194], [2.555, 3.613, -3.194], [0.0, 6.323, -1.916], [0.0, 2.71, -1.916], [2.555, 6.323, -1.916], [2.555, 2.71, -1.916], [1.278, 1.807, -1.916], [1.278, 5.42, -1.916], [3.832, 1.807, -1.916], [3.832, 5.42, -1.916], [1.278, 0.903, -0.639], [1.278, 4.517, -0.639], [3.832, 0.903, -0.639], [3.832, 4.517, -0.639], [2.555, 3.613, -0.639], [2.555, 7.227, -0.639], [5.11, 3.613, -0.639], [5.11, 7.227, -0.639], [2.555, 2.71, 0.639], [2.555, 6.323, 0.639], [0.0, 2.71, 0.639], [0.0, 6.323, 0.639], [3.832, 5.42, 0.639], [3.832, 1.807, 0.639], [1.278, 5.42, 0.639], [1.278, 1.807, 0.639], [3.832, 4.517, 1.916], [3.832, 0.903, 1.916], [1.278, 4.517, 1.916], [1.278, 0.903, 1.916], [0.0, 0.0, 1.916], [0.0, 3.613, 1.916], [2.555, 0.0, 1.916], [2.555, 3.613, 1.916], [0.0, 6.323, 3.194], [0.0, 2.71, 3.194], [2.555, 6.323, 3.194], [2.555, 2.71, 3.194], [1.278, 1.807, 3.194], [1.278, 5.42, 3.194], [3.832, 1.807, 3.194], [3.832, 5.42, 3.194], [1.272, 0.902, 4.463], [2.551, -0.001, 4.457], [-0.001, -0.004, 4.458], [3.826, 4.518, 4.472], [1.27, 4.525, 4.471], [3.831, 0.9, 4.466], [-0.002, 3.615, 4.459], [2.544, 3.616, 4.458], [1.274, 1.8, 5.724], [3.832, 1.808, 5.726], [2.542, 6.314, 5.75], [0.002, 2.706, 5.749], [3.82, 5.413, 5.737], [1.266, 5.414, 5.738], [5.096, 6.311, 5.748], [2.547, 2.703, 5.746], [2.55, 0.001, 6.986], [5.108, -0.002, 6.984], [0.001, 3.603, 7.011], [3.83, 0.891, 7.016], [2.552, 3.601, 7.01], [1.273, 0.892, 7.012], [1.276, 4.509, 7.027], [3.831, 4.497, 7.018], [1.272, 1.809, 8.262], [3.832, 5.406, 8.276], [3.83, 1.801, 8.292], [5.104, 2.669, 8.316], [2.562, 6.296, 8.316], [1.276, 5.408, 8.325], [2.551, 2.667, 8.316], [5.1, 6.298, 8.318], [2.586, 0.094, 9.398], [5.086, 0.095, 9.405], [1.276, 4.452, 9.519], [3.838, 4.484, 9.518], [1.283, 0.823, 9.528], [0.024, 3.644, 9.525], [2.534, 3.65, 9.522], [3.834, 0.866, 9.58], [3.832, 5.058, 11.241], [1.278, 1.432, 11.25], [3.836, 1.949, 11.669], [1.281, 4.118, 11.665], [0.021, 6.751, 12.646], [2.536, 6.752, 12.651], [3.832, 3.894, 13.411], [1.278, 2.329, 13.54], [3.835, 1.315, 14.254], [1.28, 4.939, 14.246], [3.833, 5.811, 15.094], [1.278, 0.403, 15.129], [2.553, 3.115, 15.971], [5.102, 3.113, 15.972], [3.831, 0.391, 16.779], [1.277, 5.81, 16.788], [3.832, 4.928, 17.632], [1.276, 1.313, 17.648], [3.831, 2.196, 18.496], [1.277, 4.007, 18.504], [2.546, 6.73, 19.312], [5.106, 6.729, 19.314], [3.831, 4.02, 20.155], [1.277, 2.198, 20.188], [3.833, 1.331, 21.035], [1.279, 4.932, 21.028]]}, "structure_relaxed_in_r2scan": {"lattice_angstrom": [[5.11, 0.0, 0.0], [0.0, 7.227, 0.0], [1.277, -1.821, 35.095]], "species": ["Mo", "Mo", "Mo", "Mo", "Mo", "Mo", "Si", "Si", "N", "N", "B", "B", "N", "N", "B", "B", "B", "N", "N", "N", "N", "B", "B", "B", "N", "N", "N", "B", "B", "N", "B", "B", "B", "N", "N", "N", "N", "B", "B", "B", "N", "B", "B", "N", "B", "B", "N", "N", "N", "N", "N", "N", "B", "B", "B", "B", "N", "N", "N", "N", "B", "B", "B", "B", "N", "N", "N", "N", "B", "B", "B", "B", "N", "N", "N", "N", "B", "B", "B", "B", "N", "N", "N", "N", "B", "B", "B", "B", "N", "N", "N", "N", "B", "B", "B", "B", "N", "B", "B", "N", "N", "N", "B", "B", "B", "B", "N", "N", "B", "B", "N", "N", "B", "B", "B", "N", "B", "N", "N", "N", "B", "B", "B", "N", "N", "B", "N", "N", "B", "B", "N", "N", "N", "B", "B", "N", "Si", "Si", "Mo", "Mo", "Mo", "Mo", "Mo", "Mo", "Si", "Si", "Mo", "Mo", "Mo", "Mo", "Mo", "Mo", "Si", "Si", "Mo", "Mo", "Mo", "Mo", "Mo", "Mo", "Si", "Si"], "cartesian_positions_angstrom": [[2.555, 0.627, -13.46], [5.11, 2.251, -13.342], [3.819, 5.074, -12.555], [1.291, 5.074, -12.555], [2.555, 2.431, -11.637], [0.0, 0.331, -11.566], [2.555, 6.954, -11.192], [5.11, 3.422, -11.148], [5.109, 6.336, -9.563], [2.554, 6.282, -9.519], [1.286, 1.837, -9.535], [3.825, 1.837, -9.535], [5.11, 2.705, -9.491], [2.556, 2.65, -9.515], [1.242, 5.515, -9.506], [3.865, 5.515, -9.506], [2.553, 3.626, -8.346], [1.27, 4.518, -8.328], [3.837, 4.517, -8.329], [1.276, 0.886, -8.303], [3.834, 0.886, -8.303], [5.11, 0.007, -8.304], [5.109, 3.626, -8.284], [2.555, 0.01, -8.278], [2.556, 2.719, -7.031], [0.001, 2.715, -7.011], [5.109, 6.319, -7.02], [1.281, 1.813, -7.023], [3.83, 1.814, -7.024], [2.555, 6.324, -7.013], [1.278, 5.426, -7.017], [3.832, 5.425, -7.017], [2.556, 3.613, -5.754], [3.833, 4.517, -5.748], [1.276, 0.905, -5.746], [3.836, 0.905, -5.747], [1.278, 4.516, -5.748], [0.001, -0.002, -5.747], [5.11, 3.612, -5.74], [2.556, 0.006, -5.742], [2.555, 2.713, -4.472], [1.28, 1.808, -4.469], [3.832, 5.423, -4.468], [0.001, 6.324, -4.469], [3.831, 1.808, -4.47], [1.279, 5.422, -4.469], [2.554, 6.327, -4.47], [0.0, 2.709, -4.466], [3.832, 4.517, -3.194], [3.832, 0.903, -3.194], [1.278, 4.517, -3.194], [1.278, 0.903, -3.194], [0.0, 0.0, -3.194], [0.0, 3.613, -3.194], [2.555, 0.0, -3.194], [2.555, 3.613, -3.194], [0.0, 6.323, -1.916], [0.0, 2.71, -1.916], [2.555, 6.323, -1.916], [2.555, 2.71, -1.916], [1.278, 1.807, -1.916], [1.278, 5.42, -1.916], [3.832, 1.807, -1.916], [3.832, 5.42, -1.916], [1.278, 0.903, -0.639], [1.278, 4.517, -0.639], [3.832, 0.903, -0.639], [3.832, 4.517, -0.639], [2.555, 3.613, -0.639], [2.555, 7.227, -0.639], [5.11, 3.613, -0.639], [5.11, 7.227, -0.639], [2.555, 2.71, 0.639], [2.555, 6.323, 0.639], [0.0, 2.71, 0.639], [0.0, 6.323, 0.639], [3.832, 5.42, 0.639], [3.832, 1.807, 0.639], [1.278, 5.42, 0.639], [1.278, 1.807, 0.639], [3.832, 4.517, 1.916], [3.832, 0.903, 1.916], [1.278, 4.517, 1.916], [1.278, 0.903, 1.916], [0.0, 0.0, 1.916], [0.0, 3.613, 1.916], [2.555, 0.0, 1.916], [2.555, 3.613, 1.916], [0.0, 6.323, 3.194], [0.0, 2.71, 3.194], [2.555, 6.323, 3.194], [2.555, 2.71, 3.194], [1.278, 1.807, 3.194], [1.278, 5.42, 3.194], [3.832, 1.807, 3.194], [3.832, 5.42, 3.194], [1.277, 0.906, 4.47], [2.555, 0.004, 4.467], [-0.0, 0.003, 4.468], [3.834, 4.519, 4.469], [1.279, 4.518, 4.472], [3.833, 0.907, 4.471], [0.002, 3.616, 4.468], [2.556, 3.615, 4.469], [1.278, 1.812, 5.741], [3.833, 1.811, 5.747], [2.556, 6.326, 5.747], [0.001, 2.715, 5.747], [3.834, 5.422, 5.742], [1.28, 5.422, 5.751], [5.113, 6.325, 5.748], [2.555, 2.715, 5.748], [2.557, 0.006, 7.017], [5.11, 0.006, 7.018], [0.002, 3.619, 7.026], [3.833, 0.902, 7.016], [2.552, 3.62, 7.027], [1.279, 0.902, 7.011], [1.276, 4.524, 7.026], [3.832, 4.523, 7.012], [1.278, 1.812, 8.279], [3.832, 5.43, 8.286], [3.832, 1.81, 8.305], [5.109, 2.688, 8.304], [2.559, 6.321, 8.327], [1.277, 5.426, 8.345], [2.556, 2.688, 8.303], [5.105, 6.32, 8.327], [2.589, 0.092, 9.502], [5.076, 0.092, 9.502], [1.277, 4.453, 9.515], [3.832, 4.509, 9.492], [1.278, 0.856, 9.52], [0.007, 3.64, 9.536], [2.547, 3.641, 9.535], [3.833, 0.911, 9.563], [3.832, 5.216, 11.153], [1.278, 1.523, 11.196], [3.833, 2.128, 11.57], [1.278, 4.227, 11.637], [0.013, 6.87, 12.56], [2.541, 6.87, 12.56], [3.832, 4.044, 13.345], [1.277, 2.421, 13.464], [3.832, 1.456, 14.155], [1.277, 5.042, 14.179], [3.832, 5.909, 15.027], [1.277, 0.528, 15.074], [2.562, 3.227, 15.884], [5.103, 3.227, 15.884], [3.832, 0.513, 16.683], [1.277, 5.904, 16.691], [3.832, 5.041, 17.54], [1.278, 1.428, 17.559], [3.832, 2.29, 18.407], [1.277, 4.127, 18.414], [2.548, 6.839, 19.215], [5.117, 6.839, 19.215], [3.832, 4.14, 20.024], [1.277, 2.295, 20.072], [3.832, 1.427, 20.918], [1.277, 5.067, 20.944]]}}], "notes_on_the_results": {"notes": ["the search could add or remove atoms at the chemical potentials given, as if from a reservoir, and the interface energy includes what that gained; had the two crystals been their only source, with pure elements left over, the same cells would give 4.09 J/m², or less if those elements reacted in turn"]}, "run_times": ["structure search with the learned potential PET-MAD (162 atoms): 1,238 s on 16 vCPUs (AMD EPYC).", "r²SCAN relaxation in our DFT code (162 atoms): 473 s on 16 vCPUs (AMD EPYC).", "r²SCAN single point in our DFT code (162 atoms): 313 s on 16 vCPUs (AMD EPYC)."]}